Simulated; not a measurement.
{"property": "XPS core-level shifts at a defect", "host": "4H-SiC", "formula": "SiC", "space_group": "P6_3mc", "defect": "S on a site of C next to a vacancy of Si", "symbol": "S_C–v_Si(-2)", "charge": -2, "series": ["Core-level shifts of S in 4H-SiC", "Core-level shifts of the host's atoms around a guest on a site of C next to a vacancy of Si in 4H-SiC"], "method": "Every value is calculated by DFT, and not measured, in the plane-wave PAW program VASP 6.6.1. The cell has 160 sites, on a lattice from r²SCAN in our DFT code, with one mean-value k-point, a cutoff of 410 eV and the PAW files C, S_GW and Si_GW. The start is the lowest state of this charge in an earlier search of many sites, shapes and spins, in r²SCAN and HSE06. Its relaxation is in the meta-GGA r²SCAN, as a closed shell. That state's bonds, charges and core levels are used to choose at most three atoms, within 5.5 Å of the defect. On that structure, r²SCAN, the screened hybrid HSE06 and the GGA PBEsol give each one's binding energy as the difference of two total energies (ΔSCF), without and with a whole core hole. Its electron leaves the cell, the valence electrons relax, and the atoms and the other core electrons are held. The hole has no spin, and there is no spin–orbit coupling. Such an energy holds a constant of the PAW file, so only its shift is given, from a reference in the same supercell. Our own code aligns each cell with the perfect one by its far atoms' core levels, and takes out the potential of a charged defect's images, as Kumagai and Oba's point charges (Phys. Rev. B 89, 195205) in the crystal's calculated static permittivity. Bader charges are from critic2, with the smooth valence density summed in the whole density's basins, so they can differ from all-electron ones. The warm-ups start from neutral atoms' density, which in a charged cell draws a harmless warning from VASP's mixer (BRMIX).", "definitions": "A positive shift is to a higher binding energy. It's that between two peaks of one sample, with one Fermi level, in the limit of few defects. A defect that moves the Fermi level also moves all the peaks together, which isn't counted. A charged defect's own potential is counted, with no screening by free carriers or by a nearby defect of the other sign. The initial-state part is from the Kohn–Sham core level in the ground state, and the screening part is the rest, which is negative where the electrons screen the hole better than at the reference. The final state is the one that an SCF with a closed shell reached, and there are no satellites, widths or intensities. Few atoms lie beside a dilute defect, so a shift doesn't show that its peak could be seen. A small v is a vacancy.", "lab_check": "This method missed its lab check, whose mark was a mean miss of 25%. On 36 shifts of a host's atom with one or two known bonds changed, r²SCAN's mean miss was 0.63 eV, or 56% of the measured shifts' mean size (59% in HSE06 and 52% in PBEsol). Of the 34 that were measured at 0.3 eV or more, it gave 33 the right sign and 1 almost no shift, but it gave the smaller shift of Si–H in silicon the wrong sign. All are lines of O, C, Si, Ge or As, so no metal's line was checked, and none was measured at a lone defect in a bulk crystal. They are of the same bond at a surface, at an interface or in a film, where its strain, screening and charge differ. Our shift was too large in 13 of the 14 where our defect was charged (mostly O–H), and too small in 15 of the 22 where it was neutral. On 6 shifts between two forms of a guest, mostly in heavily doped or implanted samples, r²SCAN's mean miss was 2.55 eV (89%), with every sign right. Most of that miss is from two shifts in SiO₂ between forms of opposite charge, which it made about 2.5 times too large.", "known_error": "In our tests in r²SCAN, a cell about twice as large moved 35 shifts at 16 charged defects by a mean 0.02 eV (1.5% of their mean size) and at most 0.08, and 12 shifts at 6 neutral ones by a mean 0.04 eV (6%) and at most 0.15, at a deep defect in silicon. A cutoff of 600 eV with harder PAW files for the light elements moved 20 shifts by a mean 0.01 eV (0.7%). Like atoms' core levels in the perfect cells differ by up to 0.04 eV, and mostly by under 0.01, so a shift of under 0.1 eV means little. Searching 61 defects again, with three times the random moves, found a lower state at 7 of their 183 stable charges (4%).", "notes": ["In our tests on a few gas molecules, the frozen core of this PAW file for S made S 2p shifts about 6% larger than all-electron ΔSCF's in PySCF.", "In our tests on a few gas molecules, the frozen core of this PAW file for Si made Si 2p shifts about 10% larger than all-electron ΔSCF's in PySCF with bonds to F or Cl, and about 20% with bonds to O."], "lines": [{"line": "S 2p", "atom": "S1", "which": "the defect's own S", "neighbours_in_r²SCAN": "3 Si at 2.17 to 2.19 Å", "Bader_charge_in_r²SCAN_e": -1.44, "against": "the line of S_C(+2) in the same crystal", "shift_eV": {"r²SCAN": -2.56, "HSE06": -2.54, "PBEsol": -2.44}, "agreement_between_methods": "The three methods agree on the sign. They span 0.12 eV, or 5% of their mean size.", "parts_in_r²SCAN_eV": {"initial_state": -2.54, "screening": -0.02}, "alignment_and_images_included_in_r²SCAN_eV": -1.46, "reference_sites_in_r²SCAN": [{"neighbours": "4 Si at 2.18 to 2.19 Å", "Bader_charge_e": -1.59}]}, {"line": "Si 2p", "atom": "Si7", "which": "the Si whose bonds the defect changes most, or one of several such, which is on or near a site of its own, 2.2 Å from the nearest part of the defect", "neighbours_in_r²SCAN": "3 C at 1.84 to 1.87 Å and 1 S at 2.19 Å", "Bader_charge_in_r²SCAN_e": 2.67, "against": "the line of Si on the same kind of site in the perfect crystal", "shift_eV": {"r²SCAN": -0.36, "HSE06": -0.31, "PBEsol": -0.39}, "shift_from_the_mean_line_of_all_its_sites_eV": {"r²SCAN": -0.34, "HSE06": -0.29, "PBEsol": -0.37}, "agreement_between_methods": "The three methods agree on the sign. They span 0.08 eV, or 23% of their mean size.", "parts_in_r²SCAN_eV": {"initial_state": -0.22, "screening": -0.14}, "alignment_and_images_included_in_r²SCAN_eV": -0.69, "reference_sites_in_r²SCAN": [{"share": 0.5, "neighbours": "4 C at 1.88 to 1.89 Å", "Bader_charge_e": 2.74, "shift_from_the_mean_eV": -0.02}, {"is_this_atom's": true, "share": 0.5, "neighbours": "4 C at 1.89 to 1.90 Å", "Bader_charge_e": 2.73, "shift_from_the_mean_eV": 0.02}]}, {"line": "C 1s", "atom": "C3", "which": "the C whose bonds the defect changes most, or one of several such, which is on or near a site of its own, 2.1 Å from the nearest part of the defect", "neighbours_in_r²SCAN": "3 Si at 1.78 Å", "Bader_charge_in_r²SCAN_e": -2.63, "against": "the line of C on the same kind of site in the perfect crystal", "shift_eV": {"r²SCAN": -2.62, "HSE06": -2.66, "PBEsol": -2.46}, "shift_from_the_mean_line_of_all_its_sites_eV": {"r²SCAN": -2.64, "HSE06": -2.68, "PBEsol": -2.49}, "agreement_between_methods": "The three methods agree on the sign. They span 0.20 eV, or 8% of their mean size.", "parts_in_r²SCAN_eV": {"initial_state": -2.42, "screening": -0.2}, "alignment_and_images_included_in_r²SCAN_eV": -0.69, "reference_sites_in_r²SCAN": [{"is_this_atom's": true, "share": 0.5, "neighbours": "4 Si at 1.88 to 1.90 Å", "Bader_charge_e": -2.73, "shift_from_the_mean_eV": -0.03}, {"share": 0.5, "neighbours": "4 Si at 1.89 Å", "Bader_charge_e": -2.73, "shift_from_the_mean_eV": 0.03}]}], "structure_in_r²SCAN": {"shape": "One S lies 0.35 Å from a 4-fold site of C, with 3 Si at 2.17 to 2.19 Å. A 4-fold site of Si is empty, 1.54 Å from the S. The empty site of Si is of kind 1 of 2, which has 4 C at 1.88 to 1.89 Å in the perfect crystal. The site of C that holds S is of kind 1 of 2, which has 4 Si at 1.88 to 1.90 Å in the perfect crystal.", "largest_force_eV_per_Å": 0.02, "triplet_above_the_closed_shell_at_this_structure_and_k_point_eV": 1.6, "nearest_and_most_shifted_atoms": {"columns": "atom, x, y and z (Å from the defect's middle), Bader charge (e), and initial-state shift (eV; C 1s, S 2p and Si 2p) from its own site in the perfect crystal, or for one of the defect's own atoms from its reference", "rows": ["S1 0.629 0.362 -0.254 -1.44 -2.54", "C2 -0.611 -0.352 2.332 -2.62 -2.29", "C3 -2.316 0.622 -0.457 -2.63 -2.42", "C4 -0.617 -2.316 -0.457 -2.62 -2.40", "Si5 2.554 -0.448 0.319 +2.69 -0.17", "Si6 0.888 2.436 0.318 +2.69 -0.17", "Si7 0.873 0.503 -2.427 +2.67 -0.22", "Si8 -3.655 -0.339 0.228 +2.75 -1.23", "Si9 -2.121 -2.994 0.228 +2.75 -1.23", "Si10 -2.121 -1.223 2.746 +2.74 -1.18", "Si11 -2.187 2.255 0.237 +2.75 -1.18", "Si12 0.861 -3.020 0.237 +2.75 -1.17", "Si13 -0.641 1.374 2.780 +2.74 -1.11", "Si14 0.869 -1.239 2.781 +2.74 -1.11", "Si15 -2.189 0.534 -2.230 +2.73 -1.23", "Si16 -0.632 -2.161 -2.230 +2.74 -1.23"]}, "references": {"S_C(+2)": "One S lies on a 4-fold site of C, with 4 Si at 2.18 to 2.19 Å. The site of C that holds S is of kind 1 of 2, which has 4 Si at 1.88 to 1.90 Å in the perfect crystal."}, "primitive_cell_Å": ["3.0779 0.0000 0.0000", "-1.5390 2.6655 0.0000", "0.0000 0.0000 10.0772"], "supercell_matrix": [[0, 4, 0], [2, -1, -1], [-5, -2, 0]], "nearest_image_Å": 12.3}, "run_times": ["r²SCAN relaxation in VASP, with core levels and a triplet's single point, 2 runs (159 to 160 atoms): 292 to 333 s each on 16 vCPUs (AMD EPYC).", "r²SCAN relaxation of the perfect cell in VASP, with core levels and Bader charges (160 atoms): 369 s on 16 vCPUs (AMD EPYC).", "r²SCAN single point in VASP, and its Bader charges in critic2, 3 runs (159 to 160 atoms): 224 to 278 s each on 16 vCPUs (AMD EPYC).", "r²SCAN single points without a core hole and with each, in VASP, from a semilocal warm-up, 4 runs (159 to 160 atoms): 341 to 752 s each on 16 vCPUs (AMD EPYC).", "HSE06 single point without a core hole, in VASP, from a semilocal warm-up, 3 runs (159 to 160 atoms): 451 to 710 s each on 16 vCPUs (AMD EPYC, Intel Xeon).", "HSE06 single point with a core hole, in VASP, from a semilocal warm-up, 8 runs (159 to 160 atoms): 397 to 755 s each on 16 vCPUs (AMD EPYC).", "PBEsol single points without a core hole and with each, in VASP, from a semilocal warm-up, 4 runs (159 to 160 atoms): 191 to 299 s each on 16 vCPUs (AMD EPYC).", "PBEsol single point without a core hole, in VASP, from a semilocal warm-up (160 atoms): 72 s on 16 vCPUs (AMD EPYC)."]}